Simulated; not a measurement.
{"formula": "LiSO3Cl", "space_group": "C2/m", "property": "relaxed structure and formation energy", "method": {"name": "r²SCAN+rVV10", "program": "dft", "known_error": "On layered crystals in our tests, it missed measured formation enthalpies by 0.08 eV per atom and volumes by 1.9% on average. Its competing phases and elements may have used any of our builds. Put on one zero, their energies agreed within 0.13 meV per atom in nine of ten, but about one magnetic run in fifty ended in another state."}, "notes": ["A learned potential took the relaxation's first steps, and DFT finished it. No distortion of lower symmetry was looked for, except any that an order of spins or orbitals brings, so the crystal may be unstable against one.", "The hull is built from a list of measured and predicted phases of these elements, in the same method. Most of those were relaxed by a learned potential and then loosely by DFT, which in a few left the potential's cell as it was.", "A label such as O1 counts that element's sites, in the structure's order.", "Our list of phases has no other structure of this formula, so none was compared.", "The gap in r²SCAN+rVV10 is typically 20 to 30% too narrow, by our tests."], "caution": "Some of these results are doubtful; see the notes after them.", "structure": {"cell": {"a": 8.715, "b": 7.554, "c": 5.845, "beta": 93.71}, "sites": [["Li", "4g", 0, 0.1918, 0], ["S", "4i", 0.2942, 0, 0.2192], ["Cl", "4i", 0.283, 0, 0.567], ["O", "4i", 0.1325, 0, 0.1334], ["O", "8j", 0.1271, 0.3384, 0.8309]], "relaxed_in": "r²SCAN+rVV10", "before_relaxation": {"source": "a calculated one, made by putting other elements into a structure from the Materials Project or the Crystallography Open Database and relaxing it with the learned potential PET-OMat", "space_group": "C2/m", "cell": {"a": 8.609, "b": 7.579, "c": 7.072, "beta": 93.86}, "sites": [["Li", "4g", 0, 0.1933, 0], ["S", "4i", 0.2976, 0, 0.1974], ["Cl", "4i", 0.2671, 0, 0.4816], ["O", "4i", 0.1374, 0, 0.109], ["O", "8j", 0.1189, 0.3377, 0.8367]]}}, "values": {"formation_energy_eV_per_atom": -1.597, "energy_above_hull_meV_per_atom": 0, "cohesive_energy_eV_per_atom": 4.02, "band_gap_eV": 5.14, "gap_is_direct": true, "least_direct_gap_eV": 5.14, "density_g_per_cm3": 2.12, "volume_Å3_per_atom": 16.0, "magnetic_order": "none", "dimensions_of_bonding": 2, "is_polar": false, "nearest_neighbours_Å": {"S–O": 1.44, "Li–O": 1.89, "S–Cl": 2.04}, "neighbours": {"Li": "4 O (2 at 1.89 and 2 at 1.98 Å) [LiO₄, with angles of 86, 107, 108 and 125°]", "S": "3 O (2 at 1.44 and 1 at 1.46 Å) and 1 Cl at 2.04 Å", "Cl": "1 S at 2.04 Å", "O1": "1 S at 1.46 Å and 2 Li at 1.98 Å", "O2": "1 S at 1.44 Å and 1 Li at 1.89 Å"}, "shortest_distances_of_other_pairs_Å": {"Li–Li": 2.9}, "lowest_mixture_of_other_formulas": [{"formula": "Li2S2O7", "space_group": "Pnma", "share_of_atoms": 0.611, "formation_energy_eV_per_atom": -1.808, "structure_is_from": "the Materials Project"}, {"formula": "SO2Cl2", "space_group": "Fdd2", "share_of_atoms": 0.278, "formation_energy_eV_per_atom": -0.866, "structure_is_from": "the Materials Project"}, {"formula": "LiCl", "space_group": "Fm-3m", "share_of_atoms": 0.111, "formation_energy_eV_per_atom": -2.126, "structure_is_from": "the Materials Project"}], "energy_above_that_mixture_meV_per_atom": -16}, "notes_on_the_results": {"notes": ["The crystal's relaxation moved far from the starting structure.", "Through its 4 O, Li shares an edge with 1 Li, and corners with 4 S. Through its 1 Cl and 3 O, S shares corners with 4 Li.", "The strongest bonds, judged by their lengths, form layers, and the shortest contact between those is Cl–O at 3.32 Å.", "The formation energy is relative to bcc Li, orthorhombic S₈, Cl₂ molecules and O₂ molecules.", "The relaxed crystal is itself among the listed phases, one from OQMD.", "No moments survive from a start with parallel spins.", "The band gap is direct, at Γ."]}, "run_times": {"relaxation_and_ground_state": ["r²SCAN+rVV10 single point (12 atoms, 45 k-points, spin-polarised): 13 s on 4 vCPUs (Intel Xeon).", "r²SCAN+rVV10 relaxation, 3 runs (12 atoms): from 3 s (48 k-points, 2 steps) to 22 s (45 k-points, 13 steps) on 16 vCPUs, summing to 29 s.", "r²SCAN+rVV10 single point with band energies (12 atoms, 48 k-points, bands at 89 k-points): 4 s on 16 vCPUs (AMD EPYC).", "r²SCAN+rVV10 single point with band energies (12 atoms, 48 k-points, bands at 5 k-points): 8 s on 4 vCPUs (Intel Xeon).", "Together these used 10 vCPU-minutes."]}}